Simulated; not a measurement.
{"formula": "La2Ag6Ga3", "space_group": "P-62m", "property": "optical response and colour of a metal", "method": {"name": "r²SCAN", "program": "dft", "known_error": "In our tests on 21 metals, its reflectance near 633 nm missed the measured one by 4 percentage points in the median, but by 19 to 28 in copper, TiN and AuAl₂, and in an earlier test by 38 in VN."}, "notes": ["The spectrum is that of independent particles, without local fields or spin–orbit coupling. The free electrons' damping isn't calculated, but taken as 0.1 eV. The transitions between bands are smeared by 0.1 eV, and their lifetimes, which would smooth peaks and dips, are left out.", "A reflectance is a flat surface's at normal incidence, and the colour is that of its mirror reflection in daylight. They and ε are means over polarisations. The film is free-standing and has that mean ε, and the sunlight is AM1.5G. The sphere is far smaller than the wavelength, and a value for a range is a mean over photon energy.", "r²SCAN puts the filled d bands of Ag too high, so any transitions from them begin too low, in a true metal by some tenths of an eV. r²SCAN misplaces the f levels of La, so the transitions from or to them are unreliable.", "The lowest plasmon is taken as the first energy at which ε₁ rises through zero with an ε₂ under 2, or under 5 if that zero is sharp. The strongest peak of energy loss can lie far higher. Over 8 eV ε₁ often grazes zero, so the plasmon can be many eV wide, and another zero could have counted. Its energy hasn't been tested against measurement."], "structure": {"cell": {"a": 7.837, "c": 4.43}, "sites": [["La", "2c", "1/3", "2/3", 0], ["Ag", "3f", 0.203, 0, 0], ["Ag", "3g", 0.7118, 0, 0.5], ["Ga", "3g", 0.3796, 0, 0.5]], "relaxed_in": "r²SCAN", "starting_structure": "a calculated one from the Alexandria database"}, "values": {"unscreened_plasma_energy_of_free_electrons_eV": 3.6, "least_unscreened_plasma_energy_over_polarisations_eV": 3.35, "polarisation_of_plasmon_and_onset": "along c", "lowest_plasmon_eV": 10.74, "interband_onset_eV": null, "reflectance_percent": {"450 nm": 55, "550 nm": 60, "633 nm": 69, "650 nm": 69}, "permittivity_at_633_nm": {"ε1": -12, "ε2": 15}, "interband_ε2": {"0.5 eV": 63, "0.75 eV": 65, "1 eV": 43, "1.25 eV": 40, "1.5 eV": 28, "2 eV": 14, "3 eV": 7.1, "5 eV": 7.0}, "plasmonic_quality_−ε1/ε2_at_633_nm": 0.83, "colour_CIELAB": {"L*": 82, "a*": 5, "b*": 6, "C*": 8}, "sunlight_absorbed_by_an_opaque_piece_percent": 35, "daylight_through_a_10_nm_film_percent": 34, "width_of_hyperbolic_range_eV": 0.0, "absorption_of_a_small_sphere_in_water_um2_per_um3": {"400 to 700 nm": 24, "700 to 1350 nm": 4.2}, "mean_interband_ε2_from_800_to_2500_nm": 47}, "ground_state": {"method": "r²SCAN", "program": "dft", "energy_above_hull_meV_per_atom": 79, "magnetic_order": "none"}, "notes_on_the_results": {"notes": ["The free electrons' plasma energy is 3.60 eV (3.4 across c and 4.1 along c). The plasmon is given for light polarised along c, where the crystal conducts best. That polarisation's ε₁ first rises through zero at 3.34 eV, but with an ε₂ of 7.9 that is too damped to count as a plasmon. The lowest zero that is sharp, or has little loss, is the plasmon at 10.74 eV.", "Up to 8 eV, the mean ε₂ of the transitions between bands has a local peak of 7.7 at 4.5 eV. For light polarised along c, the ε₂ of the transitions between bands is already over 1 at 0.3 eV, the lowest energy that is looked at, so no onset is given. A clear window, in which it stays under 1 just above the plasmon, is looked for only where the plasmon lies under 5 eV.", "At 633 nm, depending on the polarisation, it reflects 72% across c and 63% along c, a contrast of 9 points.", "Between 0.5 and 5 eV, a small sphere of it in water absorbs with its most prominent peak at 3.56 eV, where its cross-section for each volume is 62 μm² per μm³ and ε is −2.3 + 4.7i for the polarisation that absorbs most. The sphere's plasmon needs ε₁ near −3.5 and a small ε₂.", "From 3.91 eV to 4.54 eV, ε₁ is negative for one polarisation and positive for another, and that is the widest of several such stretches. But to count as hyperbolic it has to be larger in size than ε₂ in both, and no such range is 0.05 eV wide. Within that stretch it comes nearest at 4.10 eV, where ε is 0.67 + 5.5i across c and −0.88 + 7.0i along c."]}, "run_times": {"this_property": ["r²SCAN single point with independent-particle optics (11 atoms, 360 k-points, 180 bands, k·p interpolation between the k-points): 4.4 min on 4 vCPUs (Intel Xeon)."]}}